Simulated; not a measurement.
{"formula": "Pt8CuGa2", "space_group": "C2/m", "property": "relaxed structure and formation energy", "method": {"name": "r²SCAN", "program": "our DFT code", "known_error": "On alloys and other crystals with few anions or none in our tests, it missed measured formation enthalpies by 0.05 eV per atom and volumes by 1.5% on average. Its competing phases and elements may have used any of our builds. Put on one zero, their energies agreed within 0.13 meV per atom in nine of ten, but about one magnetic run in fifty ended in another state."}, "notes": ["A learned potential took the relaxation's first steps, and DFT finished it. No distortion of lower symmetry was looked for, except any that an order of spins or orbitals brings, so the crystal may be unstable against one.", "The values with spin–orbit coupling rest on a further run, with no atom moved. All the others leave it out. In our tests on six compounds, our DFT code and VASP differed by 0.01 eV per atom on average in the coupling's effect on the formation energy.", "The hull is built from a list of measured and predicted phases of these elements, in the same method. Most of those were relaxed by a learned potential and then loosely by DFT, which in a few left the potential's cell as it was.", "In our tests the cohesive energies of 22 transition metals missed by 0.4 eV per atom on average, and a compound carries its elements' errors in proportion.", "The states at the Fermi level are averaged over about 0.1 eV.", "A label such as Pt1 counts that element's sites, in the structure's order.", "The formation energy is relative to fcc Pt, fcc Cu and α-Ga.", "Our list of phases has no other structure of this formula, so none was compared."], "structure": {"cell": {"a": 13.899, "b": 3.981, "c": 6.19, "beta": 107.71}, "sites": [["Pt", "4i", 0.0971, 0, 0.4622], ["Pt", "4i", 0.1759, 0, 0.9307], ["Pt", "4i", 0.3519, 0, 0.784], ["Pt", "4i", 0.4559, 0, 0.2676], ["Cu", "2a", 0, 0, 0], ["Ga", "4i", 0.2799, 0, 0.3436]], "relaxed_in": "r²SCAN", "before_relaxation": {"source": "a calculated one from the Alexandria database", "space_group": "C2/m", "cell": {"a": 14.034, "b": 4.021, "c": 6.254, "beta": 107.74}, "sites": [["Pt", "4i", 0.0969, 0, 0.4619], ["Pt", "4i", 0.1764, 0, 0.9296], ["Pt", "4i", 0.3527, 0, 0.7859], ["Pt", "4i", 0.4559, 0, 0.268], ["Cu", "2a", 0, 0, 0], ["Ga", "4i", 0.2795, 0, 0.3442]]}}, "values": {"formation_energy_eV_per_atom": -0.313, "energy_above_hull_meV_per_atom": 79, "cohesive_energy_eV_per_atom": 5.31, "band_gap_eV": 0.0, "states_at_fermi_level_per_eV_per_atom": 0.74, "unenhanced_sommerfeld_coefficient_mJ_per_K2_per_mol_of_atoms": 1.74, "density_g_per_cm3": 17.95, "volume_Å3_per_atom": 14.83, "magnetic_order": "none", "formation_energy_with_spin_orbit_eV_per_atom": -0.29, "band_gap_with_spin_orbit_eV": 0.0, "states_at_fermi_level_with_spin_orbit_per_eV_per_atom": 0.74, "dimensions_of_bonding": 3, "is_polar": false, "nearest_neighbours_Å": {"Pt–Ga": 2.52, "Pt–Cu": 2.61}, "neighbours": {"Pt1": "3 Ga (2 at 2.66 and 1 at 2.85 Å), 8 Pt at 2.73 to 2.88 Å and 1 Cu at 2.77 Å [cuboctahedron]", "Pt2": "3 Ga (1 at 2.52 and 2 at 2.80 Å), 1 Cu at 2.61 Å and 8 Pt at 2.73 to 2.86 Å [cuboctahedron]", "Pt3": "3 Ga (1 at 2.60 and 2 at 2.66 Å), 7 Pt at 2.73 to 2.90 Å and 2 Cu at 2.88 Å [cuboctahedron]", "Pt4": "1 Ga at 2.63 Å, 9 Pt at 2.73 to 2.90 Å and 2 Cu at 2.77 Å [cuboctahedron]", "Cu": "12 Pt (2 at 2.61, 6 at 2.77 and 4 at 2.88 Å) [cuboctahedron]", "Ga": "10 Pt at 2.52 to 2.85 Å and 2 Ga at 3.06 Å [cuboctahedron]"}, "shortest_distances_of_other_pairs_Å": {"Cu–Ga": 3.82, "Cu–Cu": 3.98}, "lowest_mixture_of_other_formulas": [{"formula": "Pt3Ga", "space_group": "P4/mbm", "share_of_atoms": 0.667, "formation_energy_eV_per_atom": -0.48, "structure_is_from": "the Materials Project"}, {"formula": "Pt3Cu", "space_group": "Cmmm", "share_of_atoms": 0.242, "formation_energy_eV_per_atom": -0.141, "structure_is_from": "Alexandria"}, {"formula": "Pt3Cu2Ga", "space_group": "C2/m", "share_of_atoms": 0.091, "formation_energy_eV_per_atom": -0.419, "structure_is_from": "our own calculations"}], "energy_above_that_mixture_meV_per_atom": 79}, "notes_on_the_results": {"notes": ["No lower state came from starting with parallel or opposed spins."]}, "run_times": {"relaxation_and_ground_state": ["The learned potential PET-MAD, first guess at the structure, which DFT may not use (11 atoms): 16 s on 4 vCPUs (Intel Xeon).", "Our DFT code, r²SCAN single point, 2 runs (11 atoms): 11 s (72 k-points, spin-polarised) and 15 s (200 k-points, light settings) on 4 vCPUs.", "Our DFT code, r²SCAN single point, 13 runs (11 atoms): from 5 s to 21 s (both of those: 200 k-points, spin-polarised, light settings) on 16 vCPUs, summing to 2.8 min.", "Our DFT code, r²SCAN relaxation (11 atoms, 240 k-points, 6 steps): 19 s on 16 vCPUs (Intel Xeon).", "Our DFT code, r²SCAN single point with band energies (11 atoms, 336 k-points, bands at 404 k-points): 19 s on 16 vCPUs (Intel Xeon).", "Our DFT code, r²SCAN single point with density of states (11 atoms, 135 k-points, 1,080-point k-mesh for the density of states): 8 s on 16 vCPUs (AMD EPYC).", "Our DFT code, r²SCAN+SOC single point with density of states (11 atoms, 135 k-points, 1,080-point k-mesh for the density of states): 73 s on 16 vCPUs (Intel Xeon).", "Together these used 79 vCPU-minutes."]}}